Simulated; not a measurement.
{"material": "amorphous Y₃₄Hf₃₃Si₃₃ oxide", "family": "amorphous high-κ oxides", "design": {"base": "Hf", "second": "Y", "second_percent": 34, "third": "Si", "third_percent": 33, "fourth": null, "fourth_percent": 0, "nitrogen": 0}, "nominal_atomic_percent": {"Hf": 11.66, "O": 64.66, "Si": 11.66, "Y": 12.01}, "method": "One cell of this glass, which learned potentials quenched from the melt and DFT then relaxed. One cell's values scatter about the glass's. Springs kept the hot anions from pairing. So fast a quench leaves more disorder than a real glass has, and the composition may really crystallise or unmix. VASP then calculated the cells in r²SCAN+rVV10 at one k-point, without spin. A cell counts as relaxed if no force is over 0.15 eV/Å. A learned potential proposes how the ions follow a strain or a field, and directions in which it slides are pinned. That can leave one cell's modulus a fifth too high. The moduli are Voigt's averages, an upper bound. Neighbours are counted within 1.32 times the cation's usual distance to its three nearest anions, and their means are over the cations. The mean bond length averages each kind of bond's median. The formation energy is from the elements' crystals and molecules, whose runs had their own cutoff and k-meshes, with no correction. The electrons' responses are plain r²SCAN's. The spectrum is of independent electrons on a finer mesh, with the empty bands raised by HSE06's shift. Tauc's line is fitted where α is 30,000 to 200,000 per cm, and no gap is given where it ends well below the cells' lowest transitions. The index is at 633 nm, from ε∞ in a finite field, with that spectrum's dispersion.", "check_against_measurements": {"summary": "Against measurements on dense films and bulk glasses of oxides and oxynitrides, this method's mean error, and its root-mean-square error in a change, were: density 1% low and 5% (45 cases); Young's modulus 18% low and 21% (29 cases); index 1% high and 3% (34 cases); dielectric constant κ 3% low and 37% (76 cases); Tauc gap 13% low and 23% (31 cases, and 1 with no value). Over amorphous materials of all sorts, they were 1% high and 2% for 50 bond lengths, and 1% high and 13% for 53 coordination numbers. No formation energy or thermal conductivity was compared.", "properties": {"density": {"bar": "met", "least_change_taken_as_resolved": "12%"}, "Young's modulus": {"bar": "missed, with an error in a change of 21% (23% among films), against a bar of 11% and 64% for predicting no change", "least_change_taken_as_resolved": "26%"}, "refractive index": {"bar": "missed, with an error in a change of 4.1% among films, against a bar of 3.5% and 19% for predicting no change", "least_change_taken_as_resolved": "7%"}, "dielectric constant κ": {"bar": "missed, with an error in a change of 37% (45% among films), against a bar of 15% and 90% for predicting no change", "least_change_taken_as_resolved": "57%"}, "Tauc gap": {"bar": "missed, with an error in a change of 23%, against a bar of 9% and 39% for predicting no change", "least_change_taken_as_resolved": "26%"}, "mean bond length": {"bar": "missed, with an error in a change of 2.7% among films, against a bar of 2% and 22% for predicting no change", "least_change_taken_as_resolved": "4%"}, "mean coordination number": {"bar": "missed, with an error in a change of 13% (15% among films), against a bar of 10% and 69% for predicting no change", "least_change_taken_as_resolved": "17%"}}}, "atoms_in_the_cell": {"Hf": 11, "O": 62, "Si": 11, "Y": 12}, "density_g_per_cm3": 5.481, "youngs_modulus_gpa": 92.16, "mean_coordination": 5.382, "mean_bond_length_angstrom": 2.054, "formation_energy_ev_per_atom": -3.532, "static_dielectric_constant": 11.561, "refractive_index": 1.834, "tauc_gap_ev": 6.094, "bulk_modulus_gpa": 80.1, "shear_modulus_gpa": 35.223, "electronic_dielectric_constant": 3.288, "hse06_gap_between_levels_at_gamma_ev": 5.86, "failures": [], "structure_from_the_learned_potential": {"cubic_cell_side_angstrom": 10.965, "positions_angstrom": {"Hf": [[0.742, 6.237, 10.53], [6.185, 4.186, 2.497], [5.56, 1.175, 4.31], [3.605, 5.929, 1.669], [1.215, 2.453, 6.583], [5.633, 0.697, 10.094], [9.074, 5.485, 2.298], [7.676, 9.92, 1.919], [6.777, 3.845, 8.527], [10.438, 0.001, 4.096], [2.296, 9.909, 5.683]], "O": [[9.826, 10.577, 6.028], [7.665, 4.935, 3.858], [9.087, 1.679, 4.361], [7.662, 2.146, 7.38], [2.547, 3.056, 5.103], [4.201, 1.761, 8.566], [7.366, 5.065, 1.165], [1.182, 0.84, 5.328], [3.654, 10.519, 7.018], [6.244, 10.705, 3.088], [5.389, 1.906, 6.176], [9.423, 9.676, 0.536], [7.055, 4.581, 6.677], [10.529, 5.999, 3.74], [8.934, 9.701, 3.572], [1.016, 9.414, 7.116], [4.533, 1.49, 0.662], [3.127, 8.253, 5.027], [4.57, 7.15, 7.831], [4.179, 5.144, 5.621], [4.597, 3.134, 3.733], [0.429, 7.777, 1.008], [9.988, 10.546, 8.692], [6.292, 0.1, 8.238], [2.081, 6.995, 9.179], [6.887, 0.105, 5.646], [1.196, 6.205, 5.723], [6.875, 6.004, 9.083], [3.156, 7.77, 2.296], [7.109, 7.451, 7.026], [0.178, 4.9, 9.087], [5.245, 5.836, 3.044], [2.902, 3.179, 10.229], [10.315, 2.506, 10.265], [2.413, 2.663, 1.68], [9.575, 5.557, 6.204], [9.34, 3.384, 2.378], [10.361, 5.129, 0.838], [9.808, 7.348, 10.045], [7.031, 10.694, 0.066], [2.668, 5.131, 3.435], [6.076, 8.37, 9.469], [10.44, 2.809, 7.594], [6.225, 8.566, 1.647], [4.783, 4.295, 8.659], [6.95, 2.362, 3.147], [0.343, 1.263, 2.705], [1.974, 5.273, 0.739], [1.816, 1.146, 8.031], [3.826, 0.046, 4.163], [0.929, 9.529, 4.062], [6.417, 8.083, 4.552], [8.749, 7.421, 1.509], [2.445, 3.775, 7.686], [6.765, 2.309, 9.898], [8.663, 0.916, 1.746], [8.741, 4.26, 8.917], [9.539, 8.386, 7.168], [3.657, 10.518, 9.63], [4.619, 4.075, 1.107], [0.036, 3.752, 5.233], [4.531, 6.769, 0.104]], "Si": [[3.657, 2.826, 0.672], [3.564, 3.27, 8.758], [10.861, 5.377, 5.235], [6.12, 7.268, 8.289], [10.204, 3.57, 9.025], [3.519, 4.21, 4.475], [8.558, 2.051, 2.87], [3.23, 0.415, 8.298], [9.887, 8.141, 0.53], [6.534, 1.036, 6.963], [10.404, 9.764, 7.354]], "Y": [[1.508, 7.433, 3.657], [0.307, 3.157, 1.216], [8.775, 3.393, 5.91], [8.971, 0.567, 10.255], [3.787, 8.266, 9.7], [4.827, 8.879, 3.375], [7.981, 9.161, 5.601], [2.797, 6.003, 7.225], [6.224, 6.044, 5.232], [2.319, 1.511, 3.496], [9.016, 6.484, 8.097], [6.681, 7.0, 0.272]]}}, "structure_relaxed_by_dft": {"cubic_cell_side_angstrom": 10.948, "positions_angstrom": {"Hf": [[0.742, 6.226, 10.524], [6.175, 4.178, 2.504], [5.552, 1.174, 4.301], [3.611, 5.922, 1.668], [1.196, 2.447, 6.565], [5.623, 0.685, 10.076], [9.056, 5.471, 2.295], [7.668, 9.89, 1.923], [6.76, 3.847, 8.519], [10.422, 10.943, 4.095], [2.312, 9.894, 5.654]], "O": [[9.824, 10.561, 6.027], [7.659, 4.909, 3.863], [9.074, 1.665, 4.362], [7.647, 2.162, 7.374], [2.535, 3.038, 5.089], [4.195, 1.761, 8.544], [7.349, 5.058, 1.168], [1.178, 0.828, 5.307], [3.669, 10.501, 6.998], [6.245, 10.684, 3.094], [5.383, 1.921, 6.166], [9.412, 9.662, 0.545], [7.046, 4.596, 6.673], [10.511, 5.989, 3.726], [8.924, 9.671, 3.578], [1.04, 9.394, 7.101], [4.509, 1.476, 0.653], [3.131, 8.223, 5.005], [4.558, 7.159, 7.815], [4.166, 5.131, 5.619], [4.594, 3.135, 3.725], [0.433, 7.76, 1.034], [10.003, 10.524, 8.694], [6.294, 0.1, 8.225], [2.078, 6.984, 9.176], [6.882, 0.118, 5.63], [1.202, 6.19, 5.705], [6.846, 6.002, 9.069], [3.146, 7.768, 2.264], [7.102, 7.456, 7.021], [0.182, 4.887, 9.086], [5.237, 5.835, 3.048], [2.891, 3.176, 10.206], [10.293, 2.495, 10.245], [2.407, 2.674, 1.685], [9.56, 5.551, 6.194], [9.326, 3.379, 2.381], [10.348, 5.114, 0.844], [9.792, 7.329, 10.045], [7.023, 10.682, 0.081], [2.665, 5.122, 3.421], [6.063, 8.378, 9.465], [10.407, 2.82, 7.57], [6.206, 8.548, 1.643], [4.762, 4.305, 8.63], [6.941, 2.355, 3.14], [0.331, 1.259, 2.692], [1.98, 5.266, 0.742], [1.809, 1.14, 8.006], [3.814, 0.035, 4.169], [0.936, 9.513, 4.044], [6.419, 8.077, 4.544], [8.731, 7.415, 1.526], [2.421, 3.765, 7.662], [6.736, 2.31, 9.882], [8.658, 0.903, 1.747], [8.714, 4.264, 8.932], [9.54, 8.368, 7.164], [3.655, 10.505, 9.613], [4.621, 4.063, 1.103], [0.032, 3.738, 5.207], [4.536, 6.743, 0.094]], "Si": [[3.645, 2.824, 0.666], [3.55, 3.27, 8.729], [10.847, 5.366, 5.222], [6.106, 7.279, 8.278], [10.176, 3.567, 9.009], [3.504, 4.199, 4.47], [8.55, 2.041, 2.869], [3.226, 0.415, 8.275], [9.875, 8.126, 0.544], [6.528, 1.042, 6.952], [10.41, 9.744, 7.35]], "Y": [[1.495, 7.422, 3.624], [0.302, 3.138, 1.209], [8.737, 3.405, 5.873], [8.966, 0.558, 10.24], [3.772, 8.256, 9.703], [4.817, 8.859, 3.369], [7.971, 9.148, 5.607], [2.791, 6.003, 7.216], [6.204, 6.046, 5.229], [2.312, 1.494, 3.475], [8.997, 6.475, 8.085], [6.678, 6.99, 0.263]]}}, "run_times": ["melt and quench on the learned potential PET-MAD-S 1.6 (with VASP's single points, to correct its pressure), 6 runs (96 to 102 atoms): 6,607 to 10,353 s each on 4 vCPUs (AMD EPYC).", "r²SCAN+rVV10 relaxation in VASP, 6 runs (96 to 102 atoms): 234 to 477 s each on 16 vCPUs (AMD EPYC, Intel Xeon).", "r²SCAN response to a field in VASP, 4 runs (96 to 102 atoms): 892 to 1,740 s each on 16 vCPUs (AMD EPYC, Intel Xeon).", "r²SCAN+rVV10 force constants in VASP, 4 runs (96 to 102 atoms): 483 to 1,546 s each on 16 vCPUs (AMD EPYC, Intel Xeon).", "r²SCAN+rVV10 elastic constants in VASP, 6 runs (96 to 102 atoms): 704 to 1,409 s each on 16 vCPUs (AMD EPYC, Intel Xeon).", "HSE06 levels in VASP, 4 runs (96 to 102 atoms): 180 to 244 s each on 16 vCPUs (AMD EPYC, Intel Xeon).", "r²SCAN optical spectrum in VASP, 4 runs (96 to 102 atoms): 384 to 739 s each on 16 vCPUs (AMD EPYC)."]}